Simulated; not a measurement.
{"title": "Electromigration: the electrons' wind on dissolved Pd as it jumps into a vacancy of Rh", "method": "Plane-wave PAW DFT, at 570 eV with a Fermi–Dirac smearing of 0.1 eV and no spin–orbit coupling, in a cell of 64 sites at the cold lattice. r²SCAN relaxed this named jump's ends, from shaken starts, and its path, by a nudged elastic band of five images, and searched its start and top for lower electronic states. Other routes through the crystal weren't searched here. On a spline through that band, and with no further relaxation, 9 images (half of them by symmetry) gave self-consistent Hamiltonians on 5×5×5 k-points, which the program projected on s, p and d orbitals on 2×2×2. The highest energy is that of a parabola through the top three. The wind is from our own script, and not from that program. It sets each Hamiltonian into the infinite crystal, solves for the scattered waves at the Fermi level (broadened by 0.06 eV) to all orders, fills them as a current would with one relaxation time for all, and sums their work on the atom and its yielding neighbours. Between images it interpolates the Hamiltonians by a cubic, and takes more points of that wherever the force peaks. PBEsol, RPBE and LAK take the same path, scaled to each one's own volume of the crystal, and start from the same spin state. This is a jump in the bulk, whereas atoms in a thin line mostly move along its boundaries and faces. LAK's energies aren't given.", "our tests": "From cells of 64 sites to ones of 108 or 125, r²SCAN's K changed by 1 to 11% for the own atoms of Al, Cu and Mo, by 9 µΩ·cm (over half of a value near zero) for Rh's, and by 40% for Ni in NiAl. From about 100 sites to twice as many, it changed by 7% for that jump and by 4% for one of Al in CuAl2. Twice as many images changed it by 2% or less for Mn in Cu and Nb in Al3Nb, by 3 and 12 µΩ·cm (17% and nearly all, of values near zero) for Ir in IrAl and Rh in RhSi, and by 6 to 48% for Co in Cu, Rh, Ir, W and Co2Si, whose electronic state seems to switch on the way. A band of 11 images changed it by at most 5% in five crooked jumps, and twice the broadening raised Mo's by 11%. On unrelaxed jumps in PBEsol, a rough second route through the program's own linear response gave the force at the top within about 15% in Cu and Al and 35% in Mo. The single relaxation time is untested, and matters most where electrons and holes nearly cancel.", "lab check": "This method missed its lab check. Against 14 firmly measured effective charges times resistivities, nearly all in noble or simple metals, the main method had the wrong sign in 1 (sodium, whose cold cell distorted), and erred by a factor of 1.7 on average, with a wrong sign counted as tenfold. Against 14 less certain ones it had the wrong sign in 4, and the factor was 3.3. In transition metals its sign was wrong in 3 of 4. Most measurements include the direct force, and laboratories differ severalfold. We found none for Ru, Mo, Rh, Ir, W or a compound.", "host": {"formula": "Rh", "structure": "fcc", "space group": "Fm-3m (225)", "a, b and c in r²SCAN, Å": [3.802, 3.802, 3.802]}, "jump": {"sites": "from the Rh site to another", "length, Å": 2.69, "in units of a, b and c": [0.0, 0.5, 0.5]}, "result": {"about": "K is the current's work over the whole jump, divided by the jump's length, the charge e and the current density. It's negative where the atom is pushed along the electrons' flow, towards the anode, and K over the metal's resistivity is the wind's part of this jump's effective charge Z*. The field's direct force isn't in it. An element's measured Z* combines all the jumps that carry it through the crystal, and a solute's also has the flow of vacancies around it.", "the wind's coefficient K, in µΩ·cm, for a current along the jump": {"r²SCAN": -17, "PBEsol": -17, "RPBE": -17, "LAK": -17}, "K with the Fermi level 0.05 eV lower and higher, in r²SCAN": [-19, -15], "direction": "The direction is uncertain, as a value lies within 20 µΩ·cm of zero or changes sign with the Fermi level. K's real sign may be the opposite, since this method often had the wrong sign against the few, uncertain measurements in transition metals.", "the size of its mean force at 10 MA/cm², in r²SCAN, eV/µm": 0.017, "the highest energy over the start, with no current, eV": {"r²SCAN": 1.34, "PBEsol": 1.48, "RPBE": 1.24}, "rates": {"about": "The common logarithm of (kT/h) exp(−E/kT), per second, for this jump once the vacancy is there, with the highest energy as E. The prefactor is assumed, so it may be a power of ten or two off. In our tests, larger cells changed such barriers by up to 7%, or by up to about 2.5 powers of ten at 105 °C.", "105 °C": {"r²SCAN": -5.0, "PBEsol": -6.8, "RPBE": -3.6}, "400 °C": {"r²SCAN": 3.1, "PBEsol": 2.1, "RPBE": 3.9}}}, "along the path, in r²SCAN": {"the atom's progress along the jump at each image, Å": [0.08, 0.35, 0.67, 1.01, 1.34, 1.68, 2.02, 2.33, 2.61], "energy at each image, eV": [0.0, 0.2, 0.7, 1.19, 1.34, 1.19, 0.7, 0.2, 0.0], "K in each stretch between images, µΩ·cm": [-91, -16, 32, -9, -10, 32, -16, -91], "its nearest atoms in r²SCAN, Å": {"at the start": ["4 Rh at 2.68", "2 Rh at 2.70", "2 Rh at 2.73", "2 Rh at 2.74", "1 Rh at 2.78"], "at the top": ["4 Rh at 2.51", "4 Rh at 2.94"]}, "the whole defect's resistivity, µΩ·cm per at.%": {"by our script, with Ziman's formula, along the jump": {"at the start": 3.53, "at the middle image": 5.3}, "at the start, as a mean over directions": {"by that formula": 3.61, "by the program's own solver, in r²SCAN": 3.55}}}, "series": ["The electrons' wind on dissolved Pd in conductors for wiring", "The electrons' wind on atoms that jump 2.69 Å into a vacancy of Rh"], "structures, in r²SCAN": {"crystal": {"primitive vectors, Å": [[0.0, 1.9011, 1.9011], [1.9011, 0.0, 1.9011], [1.9011, 1.9011, 0.0]], "atoms, Å": ["Rh 0 0 0"], "supercell, in primitive vectors": [[4, 0, 0], [0, 4, 0], [0, 0, 4]]}, "the jump's two sites, Å": [[0.0, 0.0, 0.0], [0.0, 1.9011, 1.9011]], "the atom and its nearest at the start, from its first site": ["Pd 0 0.054 0.054", "Rh 1.919 0.007 1.923", "Rh -1.918 1.923 0.008", "Rh 1.919 1.923 0.007", "Rh -1.918 0.008 1.923", "Rh 0 -1.898 1.921", "Rh 0 1.921 -1.898", "Rh -1.907 -1.905 0.002", "Rh -1.907 0.002 -1.905", "Rh 1.907 0.002 -1.906", "Rh 1.907 -1.906 0.001", "Rh 0 -1.915 -1.915", "Rh 0 0.015 3.782", "Rh 0 3.782 0.014", "Rh -3.794 0 0", "Rh 3.794 0 0", "Rh 0 -3.793 0", "Rh 0 0 -3.793"], "the atom and its nearest at the top, from its first site": ["Pd 0 0.951 0.95", "Rh 2.073 1.95 -0.049", "Rh 2.073 -0.049 1.949", "Rh -2.073 -0.049 1.95", "Rh -2.073 1.95 -0.048", "Rh 0 -1.835 1.884", "Rh 0 1.883 -1.835", "Rh 0 0.018 3.736", "Rh 0 3.736 0.017", "Rh -1.882 -1.862 0.006", "Rh 1.882 3.763 1.895", "Rh 1.882 1.895 3.763", "Rh -1.883 0.006 -1.862", "Rh -1.883 1.896 3.764", "Rh -1.882 3.763 1.895", "Rh 1.882 -1.862 0.006", "Rh 1.883 0.005 -1.862", "Rh 0 3.766 3.766", "Rh 0 -1.865 -1.865"]}, "run_times": ["r²SCAN relaxation of the perfect crystal (1 atoms): 4 s on 8 vCPUs (AMD EPYC).", "r²SCAN relaxations and nudged elastic band in the DFT code (63 atoms): 3,081 s on 16 vCPUs (AMD EPYC).", "r²SCAN single points along a jump, with their models in local orbitals, in the DFT code (63 atoms): 1,714 s on 16 vCPUs (Intel Xeon Platinum 8488C).", "PBEsol stresses of the perfect crystal, for its volume, in the DFT code (1 atoms): 6 s on 8 vCPUs (AMD EPYC).", "PBEsol single points along a jump, with their models in local orbitals, in the DFT code (63 atoms): 628 s on 16 vCPUs (AMD EPYC).", "RPBE stresses of the perfect crystal, for its volume, in the DFT code (1 atoms): 6 s on 8 vCPUs (AMD EPYC).", "RPBE single points along a jump, with their models in local orbitals, in the DFT code (63 atoms): 1,472 s on 16 vCPUs (Intel Xeon).", "LAK stresses of the perfect crystal, for its volume, in the DFT code (1 atoms): 7 s on 8 vCPUs (AMD EPYC).", "LAK single points along a jump, with their models in local orbitals, in the DFT code (63 atoms): 1,217 s on 16 vCPUs (Intel Xeon).", "r²SCAN residual resistivity in the DFT code (63 atoms): 226 s on 16 vCPUs (Intel Xeon 6975P-C)."]}